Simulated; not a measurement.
{"formula": "Ca2ZnN2", "space_group": "C2/m", "property": "refractive index and optical absorption", "method": {"name": "r²SCAN by independent particles, moved to HSE06's gap, without excitons, local fields, phonons or spin–orbit coupling", "program": "dft", "known_error": "In our tests on 54 crystals with direct gaps over 1.2 eV, it missed the refractive index measured below the gap by 3% on average, while Abbe numbers were about a quarter too high, and absorption near the edge was often only half the measured."}, "notes": ["The onsets share the error of HSE06's gap. In our tests on 150 semiconductors to which it gave 1 to 4 eV, HSE06 missed the measured gap by 0.3 eV on average, and was up to about 1 eV too narrow in ionic ones."], "caution": "Some of these results are doubtful; see the notes after them.", "values": {"refractive_index_at_long_wavelengths": 2.46, "electronic_permittivity": 6.04, "refractive_index_at_589_nm": 2.69, "refractive_index_at_589_nm_by_polarisation": {"along b": 2.34, "at 10° from a": 2.46, "at 43° from c": 3.21}, "birefringence_at_long_wavelengths": 0.459, "birefringence_at_589_nm": 0.868, "abbe_number": null, "onset_of_direct_absorption_at_1_per_μm_eV": 1.35, "onset_above_band_gap_eV": 0.05, "onset_of_direct_absorption_at_10_per_μm_eV": 2.61, "direct_absorption_at_589_nm_per_μm": 4.6, "efficiency_of_an_ideal_solar_cell_0.5_μm_thick_by_direct_absorption_percent": 30.5}, "structure": {"cell": {"a": 11.145, "b": 4.897, "c": 7.097, "beta": 122.49}, "sites": [["Ca", "4i", 0.0483, 0, 0.2596], ["Ca", "4i", 0.333, 0, 0.9421], ["Zn", "4i", 0.3606, 0, 0.3704], ["N", "4i", 0.1794, 0, 0.0918], ["N", "4i", 0.4653, 0, 0.6912]], "relaxed_in": "r²SCAN", "starting_structure": "a calculated one from the Alexandria database"}, "ground_state": {"method": "r²SCAN", "program": "dft", "energy_above_hull_meV_per_atom": 100, "magnetic_order": "none"}, "notes_on_the_results": {"notes": ["Every transition is moved up by 0.50 eV, which makes the least direct gap 1.31 eV, as in HSE06. That is also its band gap.", "The transition across r²SCAN's least direct gap, at Γ, is weak: its Kane energy 2|p|²/m is 0.95 eV, as a mean over polarisations. The first transition at that point whose mean Kane energy is 1 eV or more lies 0.81 eV higher.", "Some polarisation reaches 1 per μm at 1.31 eV, and at 2.07 eV all of them do, a spread of 0.76 eV. The first polarisation lies at 8° from a and the last along b, 90° apart.", "Up to 8 eV, the mean ε₂, smoothed by 0.1 eV, has peaks of 5.4 at 3.2 eV, 5.8 at 4.8 eV and 5.7 at 6.1 eV.", "Light of 589 nm lies above the direct gap, so the index there is the real part of a complex one, which we haven't tested and which can change fast with the wavelength. The mean index rises by 0.1278 from 656 to 486 nm, for an Abbe number of 13.3, which doesn't count, since the crystal absorbs at or near those wavelengths.", "Sunlight (AM1.5G) offers 35.7 mA/cm² above the band gap of 1.31 eV, of which a film 500 nm thick on a mirror, with no reflection at its front, absorbs 32.8. With only the radiative loss of a perfect absorber with that gap, a film's efficiency would be 30.5%.", "The remaining notes are on the crystal's structure and ground state.", "The crystal lies 100 meV per atom above another structure of this formula, a measured one (COD 1005002) in space group I4/mmm.", "At its size, the gap in r²SCAN is typically 20 to 40% too narrow, by our tests, and can be under half the real one."]}, "run_times": {"this_property": ["HSE06 single point with band energies (10 atoms, 108 k-points, bands at 7 k-points): 31 s on 16 vCPUs (Intel Xeon).", "r²SCAN single point with independent-particle optics (10 atoms, 192 k-points, 96-point k-mesh for the optics, 96 bands, k·p interpolation between the k-points): 52 s on 4 vCPUs (Intel Xeon).", "r²SCAN single point with independent-particle optics (10 atoms, 192 k-points, 1 k-point for the optics, 34 empty bands): 23 s on 4 vCPUs (Intel Xeon).", "Together these used 13 vCPU-minutes."]}}